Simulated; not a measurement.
{"formula": "Ca2TiPt4Ge3", "space_group": "P-4m2", "property": "plasma frequency and Fermi velocity", "method": {"name": "r²SCAN", "program": "The DFT code and BoltzTraP2 26.3.1", "known_error": "In our tests on 28 metals, its plasma frequencies missed the measured ones by 13% in the median and were mostly too high, most of all in the magnets Fe and FeSn, at 1.7 and 2.6 times the measured."}, "notes": ["BoltzTraP2 interpolated the bands from 288 irreducible k-points. The sums over the Fermi surface are at 300 K, without spin–orbit coupling. The plasma frequency is Drude's, unscreened. All electrons are taken to have one mean free path λ, which isn't calculated. Correlations that make electrons heavier are left out."], "values": {"plasma_frequency_eV": 2.96, "rms_fermi_velocity_1e5_m_per_s": 3.49, "resistivity_times_mean_free_path_1e-16_ohm_m2": 21.0, "lowest_plasma_frequency_eV": 2.77, "highest_plasma_frequency_eV": 3.06, "resistivity_times_mean_free_path_along_best_axis_1e-16_ohm_m2": 19.7, "resistivity_times_mean_free_path_along_worst_axis_1e-16_ohm_m2": 24.2}, "structure": {"cell": {"a": 4.09, "c": 11.068}, "sites": [["Ca", "2g", 0, 0.5, 0.2591], ["Ti", "1a", 0, 0, 0], ["Pt", "1c", 0.5, 0.5, 0.5], ["Pt", "1d", 0, 0, 0.5], ["Pt", "2g", 0, 0.5, 0.859], ["Ge", "1b", 0.5, 0.5, 0], ["Ge", "2g", 0, 0.5, 0.6374]], "relaxed_in": "r²SCAN", "starting_structure": "a calculated one from the Alexandria database"}, "ground_state": {"method": "r²SCAN", "program": "dft", "energy_above_hull_meV_per_atom": 53, "magnetic_order": "none"}, "notes_on_the_results": {"notes": ["The plasma frequency is 3.06 eV in the ab plane and 2.77 along c, with a root mean square of 2.96. On their own k-mesh, these sums have 0.51 states per eV and atom at the Fermi level.", "The resistivity times λ is 19.7 × 10⁻¹⁶ Ω m² in the ab plane and 24.2 along c, with a harmonic mean of 21.0."]}, "run_times": {"this_property": ["r²SCAN single point with band energies (10 atoms, 256 k-points, bands at 50 k-points): 29 s on 4 vCPUs (AMD EPYC).", "r²SCAN single point with band energies, 4 runs (10 atoms, 256 k-points): from 12 s (bands at 115 k-points) to 37 s (bands at 320 k-points) on 16 vCPUs (AMD EPYC), summing to 94 s.", "BoltzTraP2, band interpolation and Boltzmann transport, 3 runs (10 atoms): from 2 s (6 bands, 50 irreducible k-points) to 4 s (7 bands, 288 irreducible k-points) on 4 vCPUs (AMD EPYC), summing to 9 s.", "Together these used 28 vCPU-minutes."]}}